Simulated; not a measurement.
{"step": "cyclo[C(CH2CH2)CH(O)CHCHCHCH]* + O* → cyclo[C(CHCH2)CH(O)CHCHCHCH]* + OH*", "face": "Ru(10-15)", "about": "Part of a network of reactions for the thermal atomic layer deposition of Ru on itself. The slab was cut from the crystal at rev-vdW-DF2's lattice (a = 2.711, c = 4.276 Å), and is 7.2 Å thick, with its lowest 50% of atoms held. It has narrow (0001) terraces, between steps of both close-packed sorts. In rev-vdW-DF2's tests of this slab with Cl, CO and an adatom, a finer k-mesh than the energies' moved an energy of adsorption by up to 0.01 eV (0.6%), a wider cell (where the site was the same) by 0.01 eV (0.6%), and more held layers by 0.13 eV (7.0%), where the percentages are of those energies' mean size.", "method": "Plane-wave PAW DFT in our DFT code. rev-vdW-DF2 made the structures and vibrations, from starts that learned potentials proposed, and r²SCAN+rVV10, optB88-vdW and RPBE are single points on those structures. optB88-vdW is close kin to rev-vdW-DF2, so their agreement shows little, and RPBE has no dispersion, so it binds large fragments too weakly. A star marks what is adsorbed. Each fragment is alone in its cell on a clean face, where a film that grows is crowded and rough. Energies are electronic, with no zero-point energy unless they say so. The slab is Ru100, with its lowest 50 atoms held, in a cell of 1.69 nm² by 25 Å, with a dipole correction. Its k-mesh is 2×2 shifted for structures and 2×2 shifted for energies, which are extrapolated from a Gaussian smearing of 0.2 eV. Each energy had a search for lower electronic states. rev-vdW-DF2's also tested for a magnet, and the other methods have spin only where it found one. Wavenumbers are with the slab held still, so by the reduced mass the stretch of a bond to one of its atoms is too low, by up to about half where that atom is much the lighter. Reactants and products are each at their lowest found, and apart, from runs that aren't among those timed here. Atoms count as bonded within 1.22 times the sum of their covalent radii plus 0.1 Å, and hollows of different stacking aren't told apart.", "search": "The learned potential PET-MAD began 18 scans and 40 guesses with the bonds half made, and refined the lowest, which it also tried at 24 other places. Another learned potential climbed from 32 copies of the lowest tops. DFT tried 4 of the lowest paths, and a lower one may exist. Moves between sites and conformers are taken to be faster than the step. One calculator jumped between all these structures, which is the likely cause of any warning on its trajectory's energy.", "known_errors": ["Against 15 barriers of small molecules on Ru, Rh, Ir and NiAl, derived from measurements (three are those of functionals that match molecular beams, one of them RPBE), the mean absolute error was 0.41 eV (46% of the mean size) in rev-vdW-DF2, 0.50 (55%) in r²SCAN+rVV10, 0.35 (39%) in optB88-vdW and 0.16 (18%) in RPBE. On average rev-vdW-DF2 put the 7 from the gas 0.56 eV (77%) too low, the 5 splittings on the surface 0.29 eV (31%) too low and the 3 recombinations 0.28 eV (22%) too high. In rev-vdW-DF2, 29 differences between them of over 0.2 eV (0.87 on average) were 58% off, and 86% had the right sign. So rev-vdW-DF2 missed our pass mark (0.2 eV and 25%, with differences under 50% off and 85% right in sign). RPBE met it. Trends between faces are barely tested. No measured case had a halogen, a precursor or a large ligand, or was on Mo or a silicide.", "A random 162 steps were searched again on PET-MAD alone, about three times as hard and from another seed. In rev-vdW-DF2 its top was over 0.1 eV lower (about 14% of a typical barrier) in 24, and that much higher in 11. Only 10 of the lower ones were converged saddles that lead to the products, and those were at most 0.5 eV lower.", "As a test of the program alone, VASP made r²SCAN+rVV10 single points on the same structures for 1099 steps of smaller fragments without spin. Its barriers differed from our DFT code's by a mean 0.004 eV (0.6% of their mean size), and by at most 0.03."], "outcome": "The top is a saddle that was converged on DFT's forces, with a negative curvature along its mode. DFT relaxations from its two sides gave the structures before and after it. Those could stop at 0.05 eV/Å, so either may be a shelf and no true minimum.", "top_above_the_reactants_eV": {"rev-vdW-DF2": 1.68, "r²SCAN+rVV10": 1.78, "optB88-vdW": 1.75, "RPBE": 1.93, "range": "0.25 eV, 14% of their mean size (0.10 eV without RPBE)"}, "reaction_energy_eV": {"rev-vdW-DF2": -0.21, "r²SCAN+rVV10": -0.22, "optB88-vdW": -0.2, "RPBE": -0.38, "range": "0.18 eV, 71% of their mean size (0.02 eV without RPBE)", "signs": "agree"}, "rates": {"about": "By transition-state theory, at kT/h over the highest in free energy of the top and the two sides, with no tunnelling, diffusion or count of equivalent paths. Where two fragments meet, a constant is per site, and is to be multiplied by both coverages. The adsorbate's atoms vibrate harmonically on a rigid slab, with imaginary modes and those under 50 cm⁻¹ raised to that, which understates the entropy of what is loosely bound.", "°C": [200, 300, 400], "forward": {"rev-vdW-DF2_zero_point_change_to_the_top_eV": -0.17, "rev-vdW-DF2_prefactor_over_the_top_at_300_°C_per_s": "7.2e+12", "log10_rate_constant_per_s": {"rev-vdW-DF2": [-3.3, -0.4, 1.6], "r²SCAN+rVV10": [-4.4, -1.3, 0.9], "optB88-vdW": [-3.9, -1.0, 1.1], "RPBE": [-5.9, -2.6, -0.3], "range": [2.6, 2.2, 1.9], "range_without_RPBE": [1.1, 0.9, 0.7]}}, "backward": {"rev-vdW-DF2_zero_point_change_to_the_top_eV": -0.17, "rev-vdW-DF2_prefactor_over_the_top_at_300_°C_per_s": "1.2e+12", "log10_rate_constant_per_s": {"rev-vdW-DF2": [-6.3, -3.1, -0.8], "r²SCAN+rVV10": [-7.5, -4.0, -1.6], "optB88-vdW": [-6.8, -3.5, -1.2], "RPBE": [-10.7, -6.7, -3.9], "range": [4.4, 3.6, 3.1], "range_without_RPBE": [1.2, 0.9, 0.8]}}}, "in_rev-vdW-DF2": {"apart": {"cyclo[C(CH2CH2)CH(O)CHCHCHCH]*": "C to 1 Ru (×6); O to 2 Ru", "O*": "O to 2 Ru", "cyclo[C(CHCH2)CH(O)CHCHCHCH]*": "C to 1 Ru (×7); O to 1 Ru", "OH*": "O to 2 Ru"}, "along_the_path": {"before": {"eV_against_the_top_on_the_structures_mesh": -1.34, "parting_C4–H6_Å": 1.11, "forming_H6–O19_Å": 2.69, "bonded": "C to 1 Ru (×6); O to 1 Ru; O to 2 Ru"}, "top": {"eV_against_the_top_on_the_structures_mesh": 0.0, "parting_C4–H6_Å": 1.35, "forming_H6–O19_Å": 1.19, "bonded": "C to 1 Ru (×6); O to 1 Ru; O to 2 Ru"}, "after": {"eV_against_the_top_on_the_structures_mesh": -1.53, "parting_C4–H6_Å": 4.21, "forming_H6–O19_Å": 0.97, "bonded": "C to 1 Ru (×6); O to 1 Ru; O to 2 Ru"}}, "at_the_top": {"bonds_to_the_slab_Å": {"C1–Ru(s)": [2.19], "C7–Ru(s)": [2.32], "C8–Ru(s)": [2.36], "C10–Ru(s)": [2.14], "C12–Ru(s)": [2.33], "C14–Ru(s)": [2.12], "O18–Ru(s)": [2.0], "O19–Ru(s)": [1.97, 2.08]}, "own_bonds_Å": {"C1–C4": 1.46, "C4–H6": 1.35, "C4–C7": 1.49, "C7–C8": 1.43, "C8–C10": 1.45, "C10–C12": 1.45, "C12–C14": 1.43, "C7–C16": 1.54, "C14–C16": 1.52, "C16–O18": 1.42, "H6–O19": 1.19}, "bader_charge_e": -1.58, "bader_charges_e": {"C1": -0.21, "C4": -0.12, "C7": -0.09, "C8": -0.11, "C10": -0.12, "C12": -0.12, "C14": -0.14, "C16": 0.54, "O18": -0.96, "O19": -0.91}, "work_function_eV": {"clean": 4.87, "with_it": 4.43}, "d_band_centre_of_the_bonded_atoms_when_clean_eV": -1.43, "largest_move_of_a_slab_atom_Å": 0.15, "wavenumbers_cm-1": "1306i 91 105 128 190 230 277 294 297 334 353 374 396 425 442 463 499 534 562 594 614 639 726 767 794 827 874 896 898 915 946 960 969 1029 1056 1117 1126 1151 1191 1224 1237 1250 1260 1305 1334 1354 1367 1375 1422 2805 2862 2910 2946 2987 3005 3024 3064", "structure_Å": "C1 0.00 0.00 1.55; H2 0.03 -1.08 1.33; H3 0.77 0.31 2.28; C4 -1.33 0.52 1.85; H5 -1.38 1.08 2.80; H6 -1.53 1.68 1.18; C7 -2.59 -0.21 1.54; C8 -3.79 0.57 1.61; H9 -3.66 1.66 1.69; C10 -5.09 0.04 1.96; H11 -5.76 0.68 2.55; C12 -5.20 -1.40 2.07; H13 -6.14 -1.81 2.46; C14 -4.05 -2.24 2.00; H15 -4.12 -3.21 2.50; C16 -2.63 -1.68 2.00; H17 -2.22 -1.72 3.03; O18 -1.79 -2.52 1.22; O19 -1.77 2.67 0.57; Ru(s) 1.15 0.86 -0.11; Ru(s) -3.39 -0.09 -0.63; Ru(s) -5.99 0.06 0.01; Ru(s) -4.74 -2.37 0.00; Ru(s) -2.14 -2.47 -0.75; Ru(s) -2.15 2.19 -1.42; Ru(s) -0.07 3.31 -0.19"}}, "notes": ["Whatever has over nine atoms other than H is in a wider cell than the rest. Each energy is taken against its own cell's clean slab."], "run_times": ["a search for a fragment's poses with the learned potential PET-MAD (118 atoms): 2,498 s on 16 vCPUs (Intel Xeon).", "a search for a step's saddles with the learned potential PET-MAD (119 atoms): 1,765 s on 16 vCPUs (AMD EPYC).", "rev-vdW-DF2 search for a saddle and its ends in our DFT code, with the learned potential PET-MAD choosing the steps, 2 runs (119 atoms): 2,200 to 6,268 s each on 16 vCPUs (Intel Xeon).", "rev-vdW-DF2 relaxation of a slab in our DFT code (100 atoms): 60 s on 16 vCPUs (AMD EPYC).", "rev-vdW-DF2 single point on a slab in our DFT code, with a search for lower electronic states, 3 runs (100 to 119 atoms): 44 to 1,128 s each on 16 vCPUs (AMD EPYC, Intel Xeon).", "r²SCAN+rVV10 single point on a slab in our DFT code, with a search for lower electronic states, 2 runs (100 to 119 atoms): 226 to 544 s each on 16 vCPUs (AMD EPYC).", "optB88-vdW single point on a slab in our DFT code, with a search for lower electronic states, 2 runs (100 to 119 atoms): 54 to 134 s each on 16 vCPUs (AMD EPYC, Intel Xeon).", "RPBE single point on a slab in our DFT code, with a search for lower electronic states, 2 runs (100 to 119 atoms): 59 to 189 s each on 16 vCPUs (Intel Xeon).", "searches for saddles and their ends with a learned potential, and not DFT (119 atoms): 21 s on one shared H100.", "rev-vdW-DF2 force constants of an adsorbate by finite differences in our DFT code, 4 runs (119 atoms): 1,277 to 2,033 s each on 16 vCPUs (AMD EPYC, Intel Xeon)."]}